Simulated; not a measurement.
{"formula": "SrLa2C", "space_group": "P-3m1", "property": "Bader charges", "method": {"name": "r²SCAN, with Bader's analysis of the density", "program": "our DFT code", "known_error": "In our tests on over 100 crystals, our DFT code's and VASP's mean charges of an element differed by 0.01 e in the median, and by about 0.3 e at most, in perchlorates, where our DFT code's match a calculation with all the electrons."}, "notes": ["A Bader charge is not an oxidation state: in a salt it's usually smaller, and in an alloy it also counts how the atoms share the space.", "Our own script averages the atoms' charges, and gives any maximum of the density on a bond between two like atoms of a non-metal or metalloid to those atoms.", "Electrons between the atoms, as in an electride, count as an atom's unless the density has a maximum there."], "caution": "The crystal's structure or ground state is in some doubt; see the notes after the results.", "structure": {"cell": {"a": 3.866, "c": 10.481}, "sites": [["Sr", "1a", 0, 0, 0], ["La", "2d", "1/3", "2/3", 0.3641], ["C", "1b", 0, 0, 0.5]], "relaxed_in": "r²SCAN", "starting_structure": "a calculated one from the Alexandria database"}, "values": {"mean_charges_e": {"Sr": -0.11, "La": 1.08, "C": -2.05}, "mean_basin_volumes_Å3": {"Sr": 50.5, "La": 32.5, "C": 20.1}}, "ground_state": {"method": "r²SCAN", "program": "our DFT code", "energy_above_hull_meV_per_atom": 72, "magnetic_order": "ferromagnetic", "kind_of_order_is_decided_in_this_method": false}, "notes_on_the_results": {"notes": ["The remaining notes are on the crystal's structure and ground state.", "The magnetic order is undecided, since the lowest states are too close to rank with confidence. DFT often gives a metal weak moments that the real one lacks, so this one's may not be real."]}, "run_times": {"this_property": ["Our DFT code, r²SCAN single point with Bader charges (4 atoms, 2,023 k-points, spin-polarised): 2.8 min on 16 vCPUs (AMD EPYC)."]}}